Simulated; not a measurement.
{"formula": "YMg2Ir", "space_group": "Pnma", "property": "Bader charges", "method": {"name": "r²SCAN, with Bader's analysis of the density", "program": "our DFT code", "known_error": "In our tests on over 100 crystals, our DFT code's and VASP's mean charges of an element differed by 0.01 e in the median, and by about 0.3 e at most, in perchlorates, where our DFT code's match a calculation with all the electrons."}, "notes": ["Sites are numbered by element in the order of the structure's list, and are given only where an element's atoms differ by 0.05 e or more.", "A Bader charge is not an oxidation state: in a salt it's usually smaller, and in an alloy it also counts how the atoms share the space.", "Our own script averages the atoms' charges, and gives any maximum of the density on a bond between two like atoms of a non-metal or metalloid to those atoms.", "Electrons between the atoms, as in an electride, count as an atom's unless the density has a maximum there.", "The values leave out spin–orbit coupling."], "values": {"mean_charges_e": {"Y": 1.51, "Mg": 1.3, "Ir": -4.1}, "charges_of_unlike_sites_e": {"Mg1": 1.23, "Mg2": 1.37, "Ir1": -4.24, "Ir2": -3.97}, "mean_basin_volumes_Å3": {"Y": 18.2, "Mg": 9.1, "Ir": 48.9}}, "structure": {"cell": {"a": 15.39, "b": 8.278, "c": 5.356}, "sites": [["Y", "4c", 0.1073, 0.25, 0.2464], ["Y", "4c", 0.3621, 0.25, 0.5543], ["Mg", "8d", 0.0421, 0.0582, 0.7302], ["Mg", "8d", 0.2111, 0.5581, 0.5441], ["Ir", "4c", 0.1888, 0.25, 0.7412], ["Ir", "4c", 0.4346, 0.25, 0.0536]], "relaxed_in": "r²SCAN", "starting_structure": "a calculated one from the Alexandria database"}, "ground_state": {"method": "r²SCAN", "program": "our DFT code", "energy_above_hull_meV_per_atom": 20, "magnetic_order": "none"}, "run_times": {"this_property": ["Our DFT code, r²SCAN single point with Bader charges (32 atoms, 140 k-points): 56 s on 16 vCPUs (Intel Xeon)."]}}